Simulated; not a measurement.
{"formula": "Ru2MnSn", "space_group": "P4/mmm", "property": "altermagnetism and spin splitting", "method": {"name": "r²SCAN", "program": "dft", "known_error": "Its classing of a given order agreed with a second analysis for all 137 antiferromagnets in our tests, so it is as sure as the calculated order and structure."}, "notes": ["The values leave out spin–orbit coupling.", "The remaining notes are on the crystal's structure and ground state.", "r²SCAN can give a metal moments that are too large, or that the real one lacks, and can choose the wrong order."], "caution": "The crystal's structure or ground state is in some doubt; see the notes after the results.", "structure": {"cell": {"a": 4.364, "c": 3.148}, "sites": [["Ru", "2e", 0, 0.5, 0.5], ["Mn", "1a", 0, 0, 0], ["Sn", "1c", 0.5, 0.5, 0]], "relaxed_in": "r²SCAN", "starting_structure": "a calculated one from the Open Quantum Materials Database"}, "values": {"is_altermagnet": false, "largest_spin_moment_within_a_sphere_μB": 3.68}, "measured": ["Measured on Ru2MnSn (Fm-3m): ordered moment 3.4 μB (for Mn, 15 K, neutron powder diffraction)."], "ground_state": {"method": "r²SCAN", "program": "dft", "energy_above_hull_meV_per_atom": 52, "magnetic_order": "antiferromagnetic", "kind_of_order_is_decided_in_this_method": false}, "notes_on_the_results": {"notes": ["In the calculated order, spins are parallel out to 3.15 Å, and opposed in 1/4 of the Mn–Mn pairs at 4.36 Å and in 1/4 at 5.38 Å. The real crystal's pattern can be another.", "It isn't an altermagnet, since a translation takes one spin's atoms to the other's, which makes the two spins' bands the same at every k-point. None of the orders that were searched is one.", "The remaining notes are on the crystal's structure and ground state.", "The crystal lies 52 meV per atom above another structure of this formula, one from the Materials Project in space group Fm-3m.", "The magnetic order is undecided, since the lowest states are too close to rank with confidence."]}}